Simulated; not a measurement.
{"material": "amorphous Si₃N₄", "defect": "La in place of Si", "method": "These results are calculated by density functional theory, in the hybrid HSE06 unless a key names another functional. The film is modelled by 6 periodic cells, with no surface, which were chosen from 32 for a low energy, a wide gap and few dangling bonds. First learned NEP potentials quenched them from the melt at about 20 K/ps and a chosen density, with springs against gas molecules, and the learned PET-MAD-S 1.6 annealed those. r²SCAN then aged each by keeping whichever of over 100 local disturbances lowered it, and r²SCAN+rVV10 relaxed it to zero stress. Plain r²SCAN then relaxed its atoms once more. Each site is a random Si atom of a cell. The film only relaxes about the defect, and isn't melted or annealed with it, so an impurity that was there during growth may be bonded otherwise. Our plane-wave PAW DFT code relaxed each charge at fixed volume and spin, first in r²SCAN (500 eV) from distorted starts and from the neighbouring charges' structures, and then in HSE06 (450 eV) from the best of those, at Γ. Spin–orbit coupling and zero-point motion are left out. Charged cells have Kumagai and Oba's correction, and vertical levels that of Gake et al., both in our own code, with the film's dielectric constants from perturbation theory in r²SCAN, at Γ in one to three of its cells.", "known_error": "In our tests, mostly on vacancies, H and main-group guests in oxides and nitrides, a site's thermodynamic level in HSE06 moved by 0.05 eV in VASP at the same structures (root mean square), by 0.2 in a cell four times as large, and by 0.2 with 60% more starts, which moved a mean of six sites by 0.1. Most hardly moved, and a few by 1 eV or more. Those starts moved HSE06's vertical levels by 0.4 eV, and formation energies in both HSE06 and r²SCAN by 0.2, apart from two sites in Si₃N₄. Where we compared them, HSE06's gaps of such cells lay from about 1.5 eV under measured ones (SiO₂ and AlN) to about 1 over (Nb₂O₅), so whether a level near an edge is in a real film's gap isn't settled.", "check_against_measurements": "We found no measured level of an identified defect in an amorphous nitride. In HSE06, eleven vertical levels in amorphous oxides were 0.9 eV from measured absorption, photoemission and detrapping energies (root mean square), which misses our bar of 0.6, though an absorption also has the attraction that these leave out. The error in a change was 1.2 eV, against 2.1 for predicting none. HSE06's thermodynamic levels in two silicate glasses failed against redox potentials in melts: under 80% of pairs were in order, and changes were worse than predicting none. A melt compensates each charge and these cells don't, and the errors follow the defect's charge, by about 1 eV for each unit.", "definitions": "A level is the Fermi level at which two relaxed charges are equal in energy, whatever barrier lies between them. A vertical level keeps the atoms of its first charge, and has no attraction between electron and hole. Each method's edges are its own highest filled and lowest empty levels of the same cell with nothing added. They can be tail states, and they and the film's own traps can lie on the miscoordinated atoms that a fast quench leaves. U is the level at which a charge gains an electron less that at which it loses one. It is given only at sites where every carrier is on or beside the defect, and the spin on the La changes in both steps with no bond between anions made or broken, so its mean needn't be the difference of the mean levels. A carrier counts as spread if under about half of it lies in a sphere of 15 atoms' volume. So small a cell can't hold a shallow, hydrogen-like state. A state with no unpaired electron is spin-restricted. Each method has its own state of each charge, which is the lowest that it found, except that one with a spread carrier has to be 0.7 eV lower to count, and one with a carrier trapped elsewhere 0.5 eV. Charges that weren't tried can be lower, as the film itself can trap further carriers. A bond is any contact within 0.45 Å of the covalent radii's sum that no third atom bridges at over 80°. Formation energies have the Fermi level at the method's own valence edge, and exchange atoms with double hcp La and Si. They leave out what the glass itself gained, where undoing the defect shows a gain. If the La held all the change, its formal valence would be the charge plus 4. An atom's spin or share is that in its Voronoi cell.", "charges_tried": ["0", "−1"], "site": "2 of 6", "place_angstrom": [3.36, 0.32, 1.18], "bonds_of_the_Si_that_was_there_in_r2scan": "N at 1.72, N at 1.73, N at 1.76, N at 1.92 Å", "the_host_cells_atoms_by_number_of_bonds_in_r2scan": {"N": {"2": 1, "3": 60, "4": 3}, "Si": {"4": 46, "5": 2}}, "structure_before_relaxing_made_from_the_r2scan_host": {"lattice_angstrom": [[10.619, -0.158, -0.106], [-0.158, 10.69, -0.141], [-0.106, -0.141, 10.479]], "positions_angstrom": {"N1": [0.55, 4.46, 7.62], "N2": [4.6, 6.64, 1.6], "N3": [0.06, 0.04, 9.48], "N4": [8.17, 7.61, 5.54], "N5": [5.01, 1.41, 7.91], "N6": [9.99, 6.92, 7.73], "N7": [3.79, 0.19, 2.84], "N8": [1.54, 6.43, 2.78], "N9": [5.34, 2.45, 2.53], "N10": [9.63, 4.79, 9.61], "N11": [8.57, 9.39, 0.23], "N12": [2.85, 2.61, 3.83], "N13": [8.96, 4.4, 1.33], "N14": [6.06, 8.9, 1.23], "N15": [9.39, 5.34, 3.94], "N16": [0.97, 1.73, 7.36], "N17": [8.9, 1.53, 7.37], "N18": [7.3, 2.91, 9.3], "N19": [1.65, 4.62, 5.12], "N20": [2.07, 8.1, 8.61], "N21": [0.48, 9.07, 1.73], "N22": [0.34, 3.34, 2.8], "N23": [2.88, 5.61, 7.9], "N24": [4.03, 3.67, 6.18], "N25": [1.42, 6.94, 6.08], "N26": [4.28, 9.87, 5.14], "N27": [3.47, 9.45, 0.34], "N28": [5.15, 1.53, 4.97], "N29": [1.36, 10.52, 4.1], "N30": [-0.05, 8.21, 4.43], "N31": [8.09, 2.64, 3.16], "N32": [10.11, 2.69, 4.92], "N33": [9.4, 1.93, 0.3], "N34": [3.03, 3.09, 8.62], "N35": [6.72, 2.96, 6.47], "N36": [8.3, 8.12, 2.8], "N37": [1.63, 1.11, 1.49], "N38": [6.93, 7.29, 7.66], "N39": [3.98, 5.3, 3.74], "N40": [2.85, 8.22, 4.15], "N41": [4.43, 7.19, 9.51], "N42": [4.89, 9.41, 8.45], "N43": [5.58, 4.73, 8.1], "N44": [5.77, 7.71, 4.06], "N45": [2.2, 6.57, 0.4], "N46": [4.1, 1.62, 0.25], "N47": [9.72, 0.06, 5.54], "N48": [6.36, 5.55, 5.37], "N49": [7.35, 0.08, 9.34], "N50": [6.81, -0.2, 6.52], "N51": [6.74, 5.3, 2.7], "N52": [0.83, 9.57, 6.78], "N53": [9.88, 0.44, 2.74], "N54": [7.0, 0.95, 1.13], "N55": [2.98, 3.95, 1.55], "N56": [4.83, 7.48, 6.45], "N57": [7.17, 5.92, -0.07], "N58": [9.87, 6.99, 0.83], "N59": [8.34, 4.55, 7.32], "N60": [5.41, 4.22, 0.36], "N61": [8.78, 9.35, 7.65], "N62": [2.68, 0.18, 8.81], "N63": [6.59, 10.54, 3.47], "N64": [0.72, 2.88, 10.04], "Si65": [0.19, 9.79, 5.16], "Si66": [4.62, 8.1, 0.63], "Si67": [0.58, 10.62, 2.52], "Si68": [1.91, 2.86, 2.38], "Si69": [5.16, 2.37, 6.41], "Si70": [6.01, 0.01, 8.06], "Si71": [3.22, 4.07, 4.69], "Si72": [8.54, 7.73, 7.23], "Si73": [5.89, 0.03, 5.09], "Si74": [6.84, 1.52, 2.72], "Si75": [4.31, 8.19, 5.04], "Si76": [7.69, 1.59, 10.31], "Si77": [8.51, -0.06, 6.72], "Si78": [5.98, 5.63, 1.19], "Si79": [5.6, 5.83, 3.87], "Si80": [3.21, 9.35, 9.07], "Si81": [0.13, 4.29, 4.31], "Si82": [1.45, 7.29, 4.33], "Si83": [6.7, 8.83, 2.92], "Si84": [3.69, 1.57, 9.02], "Si85": [9.71, 1.98, 3.33], "Si86": [8.93, 9.93, 9.21], "Si87": [9.95, 3.58, 0.15], "Si88": [8.23, 4.39, 2.87], "Si89": [1.65, 5.39, 6.66], "Si90": [4.47, 3.08, 1.15], "Si91": [3.94, 4.32, 7.79], "Si92": [1.3, 3.11, 8.44], "Si93": [10.22, 1.64, 6.21], "Si94": [6.99, 10.07, 0.37], "Si95": [4.25, 1.71, 3.57], "Si96": [9.39, 8.5, 1.46], "Si97": [3.05, 5.73, 2.02], "Si98": [9.09, 7.19, 4.14], "Si99": [6.51, 7.19, 5.89], "Si100": [0.37, 1.46, 0.15], "Si101": [1.14, 0.17, 8.07], "Si102": [8.85, 5.76, 0.32], "Si103": [7.93, 2.86, 7.65], "Si104": [2.77, 6.66, 9.3], "Si105": [0.94, 7.31, 1.36], "Si106": [5.31, 7.75, 8.09], "Si107": [6.71, 4.64, 6.7], "Si108": [2.96, 9.94, 4.0], "Si109": [6.38, 4.36, 9.57], "Si110": [0.9, 7.96, 7.35], "Si111": [9.78, 5.19, 8.0], "La112": [3.36, 0.32, 1.18]}}, "gap_in_hse06_ev": 4.48, "gap_in_r2scan_ev": 3.59, "levels": [{"charges": "0/−1", "above_valence_edge_in_hse06_ev": 0.94, "below_conduction_edge_in_hse06_ev": 3.53, "above_valence_edge_in_r2scan_ev": 0.4, "notes_on_hse06": ["Here a carrier lies mainly on the film's atoms beyond the defect's first neighbours at charge 0, in a trap that the film has anyway or that the defect made."]}], "states_in_hse06": [{"charge": "0", "unpaired_electrons": 1, "carriers": "some trapped elsewhere in the film", "lowest_of_the_charges_tried_at_fermi_levels": "below 0.94 eV", "formation_energy_in_r2scan_ev": 2.54, "bonds_of_the_added_La": "N at 2.17, N at 2.21, N at 2.23, N at 2.67, N at 2.69, N at 2.72, N at 3.20 Å", "atoms_with_most_spin": [{"atom": "N53", "spin": 0.77, "from_the_added_atom_angstrom": 5.5, "bonds": "Si at 1.72, Si at 1.76 Å"}], "other_minima": [{"uncorrected_energy_over_this_in_hse06_ev": 0.15, "unpaired_electrons": 1}], "unpaired_electrons_tried_in_either_method": [1], "starts": {"HSE06": 4, "r²SCAN": 8}, "largest_force_ev_per_angstrom": 0.013, "relaxed_positions_of_atoms_that_moved_over_0.15_angstrom": {"N5": [4.99, 1.35, 7.76], "N7": [3.62, 0.21, 3.18], "N9": [5.23, 2.33, 2.44], "N26": [4.26, 9.87, 5.33], "N27": [3.41, 8.94, 0.2], "N29": [1.27, 10.55, 4.22], "N34": [2.95, 3.07, 8.42], "N37": [1.45, 1.28, 1.59], "N40": [2.82, 8.26, 4.3], "N41": [4.53, 6.92, 9.4], "N46": [4.31, 1.97, -0.08], "Si66": [4.67, 7.87, 0.47], "Si67": [0.74, 10.66, 2.55], "Si84": [3.69, 1.61, 8.86], "Si108": [2.88, 9.98, 4.27], "La112": [4.4, 0.12, 1.16]}}, {"charge": "−1", "unpaired_electrons": 0, "lowest_of_the_charges_tried_at_fermi_levels": "above 0.94 eV", "formation_energy_in_r2scan_ev": 2.94, "correction_included_in_hse06_ev": -0.07, "bonds_of_the_added_La": "N at 2.15, N at 2.21, N at 2.23, N at 2.72, N at 2.73, N at 2.80, N at 3.02, N at 3.16 Å", "unpaired_electrons_tried_in_either_method": [0], "starts": {"HSE06": 1, "r²SCAN": 6}, "largest_force_ev_per_angstrom": 0.007, "relaxed_positions_of_atoms_that_moved_over_0.15_angstrom": {"N5": [5.0, 1.35, 7.75], "N7": [3.7, 0.2, 3.2], "N9": [5.25, 2.34, 2.44], "N26": [4.28, 9.88, 5.34], "N27": [3.41, 8.93, 0.18], "N34": [2.96, 3.08, 8.4], "N37": [1.54, 1.27, 1.56], "N40": [2.83, 8.27, 4.3], "N41": [4.54, 6.93, 9.4], "N46": [4.35, 2.0, -0.11], "Si66": [4.68, 7.88, 0.48], "Si84": [3.7, 1.62, 8.85], "Si108": [2.89, 9.99, 4.27], "La112": [4.31, 0.15, 1.14]}}]}